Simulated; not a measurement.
{"material": "amorphous Be₀.₉Ba₀.₁O₁ on 4H-SiC", "family": "amorphous insulators on GaN and silicon carbide", "design": {"channel": "4H-SiC", "host": "Be", "guest": "Ba", "share": 0.1, "nitrogen": 0}, "what": "one cell of amorphous Be₀.₉Ba₀.₁O₁", "formula": "Ba7Be64O71", "method": "Quenched from the melt with the learned potential PET-MAD, which also gave the vibrations, and relaxed with its cell in r²SCAN (our DFT code). The gap with vibrations is from one snapshot, so its difference from the gap at rest is noisy. A gap is at Γ. It passes over one filled level for every 20 anions, and up to as many empty ones that are spread over fewer than ten atoms. The optical permittivity is from r²SCAN in VASP.", "check_against_measurements": {"summary": "Barriers for holes were compared with 18 photoemission values from three groups, mostly of simple oxides on GaN. A change of insulator within one group's values was 0.63 eV off, against 1.03 eV for predicting no change, but among the metal oxides alone it was hardly better than predicting no change. Barriers for electrons failed the same check (1.6 eV off, no better than no change), and oxynitrides, the interface's own dipole and the other properties are unchecked.", "properties": {"barrier for holes": {"bar": "missed, with an error in a change of 0.63 eV, where 0.5 was allowed and predicting no change gives 1.03", "least_change_taken_as_resolved": "0.65 eV"}}, "failed": {"barrier for electrons": "an error in a change of 1.63 eV, against a bar of 0.50 and 1.60 for predicting no change"}}, "known_limit": "Against 12 measured cases on GaN and SiC, ten of this method's conduction edges were within about 0.8 eV, as often high as low. MgO's was about 3 eV too low, and that of an oxide of Al and Ti 1.5 eV too high. So a change in the barrier for electrons between insulators was no better than predicting none.", "caveats": ["By our own rule, a cell is partly crystallised if its cations' strongest Bragg peak is over half a perfect crystal's. Glassy ones have 0.15 to 0.4 of it, and some lie between.", "The hybrid's gaps of these glasses can miss those of real films by about 2 eV either way. Silica's is 9.9 eV against a measured 8.9 (Afanas'ev and Stesmans, 2000), and MgO's barriers on GaN are 2.3 eV for holes and 0.1 for electrons, against a measured 1.2 and 2.8 (Supardan and colleagues, 2019)."], "quench_ps": 15.0, "partly_crystallised": false, "density_g_cm3": 3.073, "optical_permittivity_zz": 2.751, "gap_ev": {"r2scan": 4.585, "hse06": 5.638, "dielectric_dependent_pbe0": 7.438, "dielectric_dependent_pbe0_with_vibrations": 7.487}, "cations": {"Ba": {"anions_around": 6.714, "median_bond_angstrom": 2.829}, "Be": {"anions_around": 3.5, "median_bond_angstrom": 1.584}}, "largest_force_left_ev_angstrom": 0.034, "structure_from_learned_potential": {"lattice_angstrom": [[11.275, 0.0, 0.0], [0.0, 11.275, 0.0], [0.0, 0.0, 11.275]], "sites_fractional": [["O", 0.5893, 0.9764, 0.8121], ["Be", 0.7697, 0.2988, 0.7624], ["O", 0.5345, 0.2537, 0.2582], ["O", 0.3761, 0.6499, 0.6261], ["O", 0.0825, 0.2157, 0.2631], ["Be", 0.9567, 0.1066, 0.2327], ["O", 0.5468, 0.5401, 0.7625], ["Be", 0.6348, 0.503, 0.8596], ["O", 0.9983, 0.9683, 0.2202], ["O", 0.0073, 0.5582, 0.8393], ["O", 0.7139, 0.7754, 0.7787], ["Be", 0.2286, 0.6365, 0.9467], ["O", 0.2476, 0.4383, 0.618], ["Be", 0.4719, 0.6519, 0.7363], ["O", 0.9089, 0.1074, 0.3645], ["O", 0.8748, 0.7398, 0.9416], ["Be", 0.6033, 0.838, 0.825], ["O", 0.6042, 0.8625, 0.3499], ["Be", 0.2061, 0.2727, 0.2092], ["O", 0.9066, 0.4987, 0.3271], ["O", 0.6848, 0.2332, 0.0735], ["Be", 0.9984, 0.7019, 0.9021], ["Be", 0.6552, 0.2412, 0.608], ["O", 0.8175, 0.4363, 0.1128], ["O", 0.9281, 0.7281, 0.1711], ["Be", 0.6293, 0.3378, 0.3084], ["Be", 0.0859, 0.6382, 0.7472], ["Be", 0.022, 0.6527, 0.1063], ["Ba", 0.8983, 0.8737, 0.6466], ["Be", 0.9861, 0.4259, 0.404], ["O", 0.4899, 0.1655, 0.8522], ["Be", 0.1375, 0.9454, 0.1997], ["Be", 0.3379, 0.94, 0.4225], ["Be", 0.5961, 0.7341, 0.106], ["O", 0.7352, 0.171, 0.7856], ["O", 0.5272, 0.6582, 0.4448], ["O", 0.6121, 0.4436, 0.9834], ["Be", 0.2067, 0.3314, 0.6965], ["Ba", 0.5329, 0.9103, 0.5849], ["O", 0.3167, 0.1887, 0.2242], ["O", 0.4067, 0.9423, 0.1939], ["Be", 0.2238, 0.4769, 0.3603], ["Be", 0.8215, 0.7511, 0.0674], ["Be", 0.3101, 0.8544, 0.2596], ["Be", 0.7767, 0.6907, 0.8616], ["Be", 0.3638, 0.8162, 0.8747], ["Be", 0.7258, 0.9137, 0.3941], ["O", 0.2644, 0.1563, 0.9137], ["O", 0.3819, 0.9515, 0.949], ["O", 0.8442, 0.867, 0.3437], ["O", 0.7067, 0.6551, 0.0754], ["Be", 0.0371, 0.1898, 0.3948], ["Be", 0.2969, 0.0499, 0.2118], ["Be", 0.4491, 0.9112, 0.0659], ["Be", 0.1448, 0.8498, 0.8228], ["Be", 0.1565, 0.4881, 0.872], ["Be", 0.9461, 0.9638, 0.3708], ["O", 0.7895, 0.886, 0.1137], ["Be", 0.8242, 0.2327, 0.394], ["O", 0.3131, 0.2369, 0.6969], ["O", 0.1357, 0.3033, 0.0702], ["Be", 0.0965, 0.0632, 0.84], ["Be", 0.9201, 0.4832, 0.1934], ["Ba", 0.081, 0.7142, 0.3761], ["O", 0.1293, 0.6432, 0.6121], ["O", 0.4818, 0.7675, 0.8115], ["O", 0.2344, 0.4126, 0.2397], ["Be", 0.8088, 0.0939, 0.5355], ["O", 0.4485, 0.0226, 0.4051], ["O", 0.0347, 0.1755, 0.8812], ["O", 0.2308, 0.9743, 0.3234], ["Be", 0.1515, 0.2517, 0.9359], ["Be", 0.5241, 0.9779, 0.2958], ["Be", 0.2441, 0.0177, 0.9796], ["Be", 0.3587, 0.5078, 0.5738], ["Ba", 0.8316, 0.0685, 0.9587], ["O", 0.9497, 0.3009, 0.4503], ["O", 0.4847, 0.4466, 0.5556], ["Be", 0.2554, 0.6881, 0.6927], ["Be", 0.8918, 0.8646, 0.208], ["O", 0.1299, 0.1312, 0.4807], ["Be", 0.7323, 0.5162, 0.0324], ["O", 0.1488, 0.3567, 0.8343], ["Be", 0.5876, 0.3111, 0.0196], ["Be", 0.4324, 0.2342, 0.1744], ["Be", 0.7957, 0.2946, 0.1427], ["Be", 0.6639, 0.9321, 0.135], ["O", 0.0378, 0.9166, 0.4617], ["O", 0.5205, 0.6957, 0.2096], ["O", 0.5958, 0.4592, 0.3453], ["O", 0.5756, 0.8604, 0.0538], ["Be", 0.6116, 0.1159, 0.7771], ["Be", 0.645, 0.1769, 0.2022], ["Ba", 0.3694, 0.2251, 0.4594], ["Be", 0.9547, 0.2515, 0.5808], ["O", 0.7445, 0.2129, 0.5086], ["O", 0.1081, 0.4791, 0.4362], ["O", 0.5491, 0.1589, 0.6393], ["Be", 0.5684, 0.4463, 0.6641], ["Be", 0.1531, 0.4473, 0.1052], ["Be", 0.4355, 0.1709, 0.7164], ["O", 0.3132, 0.7407, 0.9858], ["Ba", 0.7354, 0.6386, 0.3169], ["O", 0.2169, 0.6073, 0.8089], ["Be", 0.4573, 0.0172, 0.8468], ["O", 0.9101, 0.1969, 0.1305], ["O", 0.3709, 0.031, 0.7326], ["Be", 0.5288, 0.5184, 0.4438], ["Be", 0.0801, 0.1291, 0.6125], ["O", 0.7682, 0.5474, 0.8702], ["O", 0.043, 0.769, 0.7868], ["O", 0.6255, 0.0404, 0.2099], ["O", 0.0998, 0.7055, 0.0044], ["O", 0.1503, 0.0532, 0.7122], ["Be", 0.5093, 0.7549, 0.3357], ["O", 0.224, 0.5081, 0.0009], ["Be", 0.3952, 0.2076, 0.9402], ["O", 0.2629, 0.8262, 0.7548], ["O", 0.4497, 0.2773, 0.0447], ["Be", 0.2674, 0.1257, 0.7638], ["Be", 0.2033, 0.7776, 0.0611], ["O", 0.1338, 0.9532, 0.91], ["O", 0.742, 0.9754, 0.516], ["O", 0.9284, 0.1155, 0.6068], ["Be", 0.3877, 0.6732, 0.4646], ["Be", 0.2663, 0.9506, 0.6742], ["Be", 0.1559, 0.9924, 0.4582], ["O", 0.3669, 0.7941, 0.3786], ["O", 0.0399, 0.523, 0.1405], ["O", 0.2063, 0.0247, 0.1099], ["O", 0.1966, 0.8066, 0.1916], ["O", 0.749, 0.2707, 0.2811], ["O", 0.6721, 0.361, 0.6827], ["O", 0.8917, 0.3547, 0.7937], ["Be", 0.1568, 0.5189, 0.5594], ["O", 0.2664, 0.9421, 0.5387], ["Be", 0.0339, 0.247, 0.1385], ["Be", 0.8907, 0.4849, 0.8343], ["Ba", 0.4237, 0.5131, 0.1355], ["O", 0.069, 0.2707, 0.6563], ["Be", 0.0204, 0.2896, 0.7916], ["O", 0.319, 0.5536, 0.4257]]}, "structure_after_r2scan": {"lattice_angstrom": [[11.351, 0.089, -0.05], [0.089, 11.095, 0.043], [-0.05, 0.043, 11.474]], "sites_fractional": [["O", 0.5893, 0.9773, 0.8132], ["Be", 0.7715, 0.2987, 0.7576], ["O", 0.5345, 0.2689, 0.2547], ["O", 0.3817, 0.6416, 0.664], ["O", 0.0853, 0.2279, 0.2656], ["Be", 0.9421, 0.094, 0.2286], ["O", 0.5549, 0.5314, 0.7743], ["Be", 0.6398, 0.503, 0.8735], ["O", 0.9991, 0.9616, 0.2199], ["O", 0.0027, 0.5619, 0.8439], ["O", 0.713, 0.7707, 0.7774], ["Be", 0.2173, 0.6376, 0.9443], ["O", 0.2438, 0.4475, 0.6207], ["Be", 0.4831, 0.6485, 0.7573], ["O", 0.9118, 0.1015, 0.3601], ["O", 0.874, 0.7481, 0.9421], ["Be", 0.606, 0.8383, 0.8259], ["O", 0.6093, 0.8634, 0.3535], ["Be", 0.2045, 0.2757, 0.205], ["O", 0.9194, 0.5007, 0.3232], ["O", 0.6854, 0.2319, 0.0773], ["Be", 0.9967, 0.7086, 0.8991], ["Be", 0.6543, 0.2415, 0.5992], ["O", 0.8161, 0.4356, 0.121], ["O", 0.9273, 0.7259, 0.1685], ["Be", 0.6329, 0.3357, 0.3196], ["Be", 0.0753, 0.6362, 0.7387], ["Be", 0.0184, 0.6536, 0.0985], ["Ba", 0.9042, 0.8277, 0.6202], ["Be", 0.9919, 0.4163, 0.3982], ["O", 0.4873, 0.1691, 0.8505], ["Be", 0.1379, 0.9477, 0.1982], ["Be", 0.3416, 0.944, 0.4188], ["Be", 0.6004, 0.7391, 0.1087], ["O", 0.7335, 0.1738, 0.793], ["O", 0.5152, 0.6551, 0.4405], ["O", 0.6127, 0.4484, 0.9948], ["Be", 0.2032, 0.3347, 0.6955], ["Ba", 0.5346, 0.911, 0.5842], ["O", 0.3184, 0.1949, 0.223], ["O", 0.407, 0.9544, 0.192], ["Be", 0.2187, 0.4759, 0.3416], ["Be", 0.8222, 0.7553, 0.0681], ["Be", 0.3112, 0.8632, 0.2535], ["Be", 0.7772, 0.6919, 0.8662], ["Be", 0.3699, 0.8197, 0.8886], ["Be", 0.7314, 0.9092, 0.3976], ["O", 0.2648, 0.1595, 0.9116], ["O", 0.3843, 0.9547, 0.9522], ["O", 0.8492, 0.8596, 0.3467], ["O", 0.7107, 0.6603, 0.0765], ["Be", 0.0369, 0.1868, 0.39], ["Be", 0.2958, 0.0572, 0.2092], ["Be", 0.4541, 0.9246, 0.0697], ["Be", 0.1457, 0.8539, 0.8218], ["Be", 0.1433, 0.4897, 0.8696], ["Be", 0.9517, 0.9577, 0.3714], ["O", 0.7911, 0.8922, 0.1192], ["Be", 0.8232, 0.2243, 0.3951], ["O", 0.3115, 0.2402, 0.6956], ["O", 0.1284, 0.298, 0.0647], ["Be", 0.0976, 0.062, 0.8341], ["Be", 0.9237, 0.4826, 0.1915], ["Ba", 0.0803, 0.7001, 0.3645], ["O", 0.0671, 0.6157, 0.604], ["O", 0.4872, 0.7647, 0.8315], ["O", 0.2307, 0.416, 0.2215], ["Be", 0.8096, 0.0846, 0.5462], ["O", 0.45, 0.0293, 0.4061], ["O", 0.0341, 0.1744, 0.8738], ["O", 0.2326, 0.9792, 0.3209], ["Be", 0.1468, 0.2516, 0.9323], ["Be", 0.5262, 0.9857, 0.3002], ["Be", 0.2422, 0.0236, 0.9812], ["Be", 0.3629, 0.5106, 0.6177], ["Ba", 0.8397, 0.0605, 0.9499], ["O", 0.9446, 0.2963, 0.4486], ["O", 0.4788, 0.4508, 0.5706], ["Be", 0.2781, 0.6946, 0.729], ["Be", 0.8924, 0.8606, 0.2105], ["O", 0.1286, 0.1282, 0.48], ["Be", 0.7334, 0.5179, 0.0409], ["O", 0.1435, 0.3578, 0.8292], ["Be", 0.5874, 0.3131, 0.0271], ["Be", 0.4325, 0.2422, 0.1741], ["Be", 0.7956, 0.2911, 0.1459], ["Be", 0.6665, 0.9406, 0.1409], ["O", 0.0459, 0.9079, 0.4572], ["O", 0.5279, 0.695, 0.2102], ["O", 0.614, 0.449, 0.3833], ["O", 0.5782, 0.8694, 0.0621], ["Be", 0.6117, 0.1201, 0.7791], ["Be", 0.6449, 0.1826, 0.2045], ["Ba", 0.36, 0.2333, 0.4595], ["Be", 0.9562, 0.2489, 0.5763], ["O", 0.742, 0.2007, 0.5057], ["O", 0.1177, 0.4567, 0.4302], ["O", 0.5498, 0.1626, 0.6414], ["Be", 0.5736, 0.4443, 0.6705], ["Be", 0.1482, 0.4436, 0.0967], ["Be", 0.4356, 0.1741, 0.7149], ["O", 0.3089, 0.7361, 0.985], ["Ba", 0.7352, 0.6274, 0.3159], ["O", 0.2043, 0.6104, 0.8056], ["Be", 0.4585, 0.0191, 0.8467], ["O", 0.9101, 0.1894, 0.1311], ["O", 0.3739, 0.0315, 0.732], ["Be", 0.5324, 0.5168, 0.4613], ["Be", 0.0809, 0.1253, 0.6108], ["O", 0.7708, 0.5465, 0.8807], ["O", 0.0432, 0.7754, 0.7844], ["O", 0.6253, 0.0456, 0.2186], ["O", 0.097, 0.7112, 0.0022], ["O", 0.1556, 0.0518, 0.7107], ["Be", 0.5167, 0.7605, 0.3315], ["O", 0.2153, 0.5061, 0.9925], ["Be", 0.3952, 0.2119, 0.9391], ["O", 0.2677, 0.8308, 0.7625], ["O", 0.4496, 0.2792, 0.0438], ["Be", 0.2696, 0.1275, 0.7645], ["Be", 0.2017, 0.7801, 0.0593], ["O", 0.1364, 0.9551, 0.9108], ["O", 0.7485, 0.9634, 0.5212], ["O", 0.931, 0.1117, 0.6073], ["Be", 0.3815, 0.6712, 0.4113], ["Be", 0.2708, 0.9525, 0.6717], ["Be", 0.1589, 0.9885, 0.4563], ["O", 0.3748, 0.8039, 0.3636], ["O", 0.0359, 0.5217, 0.1294], ["O", 0.203, 0.0314, 0.1094], ["O", 0.2004, 0.8091, 0.1873], ["O", 0.7491, 0.2662, 0.2828], ["O", 0.6799, 0.3603, 0.6708], ["O", 0.8916, 0.3565, 0.7899], ["Be", 0.1377, 0.5069, 0.5573], ["O", 0.2735, 0.9398, 0.5369], ["Be", 0.0338, 0.2404, 0.1408], ["Be", 0.8902, 0.4847, 0.8383], ["Ba", 0.4101, 0.5268, 0.1219], ["O", 0.0687, 0.2721, 0.6514], ["Be", 0.0189, 0.29, 0.7849], ["O", 0.2995, 0.575, 0.3783]]}, "run_times": ["r²SCAN and HSE06 on the channel's crystal in our DFT code (8 atoms): 8 s on 16 vCPUs (Intel Xeon).", "melt, quench and vibrations of the glass with PET-MAD, 6 runs (142 atoms): 3,108 to 4,304 s each on 4 vCPUs (AMD EPYC).", "r²SCAN relaxation of the glass in our DFT code, 6 runs (142 atoms): 207 to 652 s each on 16 vCPUs (Intel Xeon).", "levels of the glass in our DFT code, once with HSE06 and twice with dielectric-dependent PBE0, 6 runs (142 atoms): 235 to 383 s each on 16 vCPUs (Intel Xeon).", "melt and quench of the insulator on the channel with PET-MAD, 10 runs (312 atoms): 708 to 2,829 s each on 16 vCPUs (AMD EPYC, Intel Xeon).", "r²SCAN relaxation of the stack in our DFT code, 10 runs (408 atoms): 236 to 445 s each on 16 vCPUs (Intel Xeon)."]}